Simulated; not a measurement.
{"property": "adsorption energy", "adsorbate": "pyridine", "adsorbate_name": "pyridine", "adsorbate_formula": "C5H5N", "surface": "bare Rh(111)", "series": ["Adsorption of aromatic rings on bare Rh(111), changing the ring", "Adsorption of pyridine on the close-packed faces of bare metals, changing the metal"], "definition": "The energy of the slab with one adsorbate, less those of the relaxed clean slab and the free adsorbate, so that a negative one means binding. It has no zero-point, thermal or spin–orbit term.", "method": "Plane-wave PAW DFT, with a dipole correction and Gaussian smearing of 0.2 eV, extrapolated to none. r²SCAN+rVV10 relaxed the slabs at a cutoff of 570 eV with a shifted 2×2 mesh, and their energies are single points with a Γ-centred 3×3 mesh. rev-vdW-DF2 and vdW-DF2 each relaxed the lowest structure and its references again, with no search of its own (so a looser form may be lower in it) and with the slab scaled to its own lattice, at 510 eV (570 for vdW-DF2). The free adsorbate is in a box, at Γ with 0.01 eV of smearing, relaxed from a conformer that the learned potential OrbMol chose. The DFT code's cutoffs are the middle of a smooth edge, and its single points have its search for lower electronic states. The slab's runs have no spin, though r²SCAN+rVV10 would lower the clean one's free energy at this smearing by 0.10 eV by making it magnetic, which is probably an artefact.", "slab": "The slab was cut from the bulk crystal, with 4 atomic layers. The lowest 2 are held at the bulk's places. Its cell has 64 Rh, and one adsorbate on one side, which is 1.01 per nm².", "search": "The learned potential PET-MAD with D3 and another learned potential proposed poses from 240 starts and 60 further moves. DFT took a few steps in 6 trials, and went on to relax 2. The search was for the whole molecule, and didn't look for its reactions, whose products may lie much lower. Starts were put in contact, so a barrier may lie between the gas and a structure here.", "known_errors": "Against 16 measured energies of NH₃ and small organic molecules on Cu, Ag, Au and Pt, r²SCAN+rVV10 failed our check. It missed them by 0.22 eV on average (31% of their mean), always binding too strongly, and changes between like cases by 0.22 eV (42%). The other methods' errors in the energies were 11% in rev-vdW-DF2, 34% in vdW-DF2 and 55% in RPBE (4 cases). Against the RPA on its own structures, on Cu, Ru, Mo and TiN, r²SCAN+rVV10 bound molecules more strongly by 0.42 eV on average (44%, in 38 cases), and atoms and radicals by 0.45 eV (12%, in 17). rev-vdW-DF2 did so by 21% and 13%. In 70 random cases, two searches that were at least as thorough as this one differed by over 0.05 eV in five (by up to 1.2 eV, or about 50%), and in a sixth only one of them found a minimum with the molecule whole. So a lower structure is missed in a few per cent or more. In 25 cases, 1.3 to 2 times the area moved the energy by 0.02 eV on average (1%), and 0.19 at most. On ten metallic faces two more held layers moved CO's and O's energies by 0.06 eV on average (2%), and by 0.13 at most.", "adsorption_energy_eV": {"r²SCAN+rVV10": -2.71, "rev-vdW-DF2": -2.33, "vdW-DF2": -0.75}, "agreement": "The 3 functionals agree on the sign. They span 1.96 eV, or 72% of r²SCAN+rVV10's value.", "log10_of_the_desorption_rate_per_s": {"about": "Only an estimate, which takes the binding energy for the barrier. Its prefactor of 1e16 per second is assumed, and could be off by two or three powers of ten. Each 0.1 eV of error in the energy is about another, and r²SCAN+rVV10 mostly binds too strongly, so the true rate is probably higher, and may lie outside the range. A reaction may come first.", "150 °C": {"r²SCAN+rVV10": -16, "range_over_the_functionals": [-16, 7]}, "300 °C": {"r²SCAN+rVV10": -8, "range_over_the_functionals": [-8, 9]}}, "in_r²SCAN+rVV10": {"geometry": {"about": "A bond here is a distance within 0.4 Å of the sum of two covalent radii, or 0.3 Å with H.", "binding": "Its N is bonded to 1 Rh of the surface; 5 of its C are each bonded to 1 Rh of the surface.", "bonds_to_the_surface": {"adsorbate N (which had bonds to 2 C) to surface Rh": {"ang": [2.09], "bond_index_ICOBI": [0.44]}, "adsorbate C (which had bonds to 2 C and 1 H) to surface Rh": {"ang": [2.17, 2.17, 2.19], "bond_index_ICOBI": [0.37, 0.36, 0.46]}, "adsorbate C (which had bonds to 1 C, 1 H and 1 N) to surface Rh": {"ang": [2.18, 2.18], "bond_index_ICOBI": [0.34, 0.34]}}, "height_of_its_lowest_N_over_the_outermost_Rh_ang": 2.06, "its_most_changed_bonds_free_and_adsorbed_ang": {"C–C": [[1.388, 1.455], [1.388, 1.455], [1.389, 1.428], [1.389, 1.427]], "C–N": [[1.334, 1.391], [1.334, 1.391]]}, "largest_move_in_the_slab_but_for_H_ang": {"Rh": 0.14}, "shortest_distance_to_its_periodic_images_ang": 6.45}, "parts_of_the_energy_eV": {"straining_the_slab": 0.32, "straining_the_adsorbate": 1.07, "between_its_periodic_images_without_the_slab": 0.0, "joining_the_two_in_those_shapes": -4.1}, "rVV10's_term_within_the_whole_eV": -0.69, "bader_charges_e": {"net_on_the_adsorbate's_atoms": -0.33, "at_its_closest_bonds_before_and_after": {"adsorbate N (which had bonds to 2 C)": [-1.24, -1.07], "adsorbate C (which had bonds to 1 C, 1 H and 1 N)": [0.58, 0.35], "adsorbate C (which had bonds to 2 C and 1 H)": [-0.02, -0.08], "surface Rh": [-0.06, 0.15]}}, "dipole_of_the_free_adsorbate_debye": 2.27, "work_function_clean_and_covered_eV": [5.23, 4.45], "d_band_centre_of_the_clean_site_from_the_fermi_level_eV": {"Rh": -1.91}, "structure": {"about": "In Å, from the slab's nearest atom, with z along the outward normal.", "cell_ang": [[10.714, 0.0, 0.0], [-5.357, 9.279, 0.0], [0.0, 0.0, 27.0]], "adsorbate": ["C -0.01 -3.74 1.99", "C -1.23 -2.96 2.03", "C -1.18 -1.53 1.97", "N -0.01 -0.78 1.94", "C 1.17 -1.53 1.97", "C 1.22 -2.95 2.03", "H -0.01 -4.69 2.52", "H -2.14 -3.43 2.39", "H -2.06 -0.96 2.26", "H 2.04 -0.95 2.26", "H 2.12 -3.42 2.40"], "nearest_atoms_of_the_slab": ["Rh 0.00 0.00 0.00", "Rh 1.43 -2.34 -0.04", "Rh -1.43 -2.33 -0.04", "Rh 0.00 -4.63 -0.01", "Rh -2.73 0.02 -0.16", "Rh 2.72 0.02 -0.16", "Rh -2.71 -4.67 -0.15", "Rh 2.71 -4.68 -0.15", "Rh -4.06 -2.32 -0.16", "Rh 4.05 -2.32 -0.16", "Rh -1.34 -6.95 -0.15", "Rh 1.33 -6.95 -0.15"]}}, "as_the_other_functionals_relaxed_it": {"rev-vdW-DF2": {"lattice_longer_by_percent": 0.6, "bond_from_its_N_to_Rh_ang": 2.1}, "vdW-DF2": {"lattice_longer_by_percent": 4.3, "bond_from_its_N_to_Rh_ang": 2.21}}, "orbital_levels_from_the_vacuum_eV": {"about": "An empty level within 1.2 eV of the vacuum is left out.", "r²SCAN+rVV10": {"free_adsorbate": {"highest_filled": -6.22, "lowest_empty": -1.66}}}, "runs_below": "They are those on the slab with its adsorbate, and any that ran out of memory. The references' had like inputs, and are left out with their warnings. The first steps were stopped after six on purpose, which the DFT code can call a failure.", "run_times": ["relaxations with a learned potential, and not DFT (75 atoms): 22 s on one shared H100.", "search for poses with the learned potential PET-MAD-S 1.6.0 and D3 (75 atoms): 883 s on 16 vCPUs (Intel Xeon).", "r²SCAN+rVV10 first steps from several poses in the DFT code, 2 runs (75 atoms): 413 to 927 s each on 8 vCPUs (AMD EPYC).", "r²SCAN+rVV10 relaxation (75 atoms): 198 s on 8 vCPUs (AMD EPYC).", "r²SCAN+rVV10 single point, 2 runs (75 atoms): 829 to 1,007 s each on 8 vCPUs (Intel Xeon).", "rev-vdW-DF2 relaxation (75 atoms): 89 s on 8 vCPUs (AMD EPYC).", "rev-vdW-DF2 single point (75 atoms): 223 s on 8 vCPUs (Intel Xeon).", "vdW-DF2 relaxation (75 atoms): 624 s on 8 vCPUs (Intel Xeon).", "vdW-DF2 single point (75 atoms): 152 s on 8 vCPUs (AMD EPYC)."]}